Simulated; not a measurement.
{"film": "amorphous In–Ga–Zn oxide (In:Ga:Zn = 2:1:1)", "defect": "an oxygen vacancy", "method": "Plane-wave PAW DFT in VASP 6.6.1, with the potentials In_d, Ga_d_GW, Zn, O and H, at 450 eV, in a periodic amorphous cell of about 72 metal atoms, made self-consistent at the one k-point (¼, ¼, ¼). Each run begins with a rough one in PBEsol, which in a charged cell gives a BRMIX warning, as it starts from neutral atoms. Every run is a single point at a structure that r²SCAN relaxed in our DFT code, in a cell that a learned potential had quenched. A defect's structure is a minimum from a search about one site. It needn't be the lowest there, nor its charge the stable one. The cell has one defect for about 100 O, and a uniform background cancels any charge. Its O are matched to the perfect film's by the least movement, which also names any vacant site, and a distance from the defect is from the nearest of that site and its H. The O K edge is the absorption of X-rays by one O's 1s electron, in the dipole approximation, as the mean of three polarisations. The cell is made self-consistent, without spin, with a whole 1s electron or half of one taken from that O and from the cell, in the meta-GGA r²SCAN or LAK. With that density held, the empty levels are found at four special k-points. A line's energy is its level, plus the cost in total energy of the whole hole in the same functional, plus one constant for each method, which puts crystalline ZnO's highest peak at 537.6 eV, the median of seven published spectra, which span 1.1 eV. Lines are Gaussians, 1 eV wide at half height, and there are no vibrations or excitations of a second electron. Everything is for 528 to 548 eV. The edge is where the cross-section first reaches 0.25 Mb, the mean energy is weighted by it, and a peak is a maximum that stands out by 3% of the highest. An initial-state shift is the depth of r²SCAN's 1s level with no hole, less the mean in the perfect cell. For that, the levels of the half of the atoms that lie furthest from the defect are aligned with the perfect cell's. The O is the hydroxyl's, or at a vacancy the one within 4 Å whose level the vacancy changes most, up or down. It's compared with the O at the same site of the perfect film. A film's spectrum would be the mean over all its O. The initial-state shifts aren't corrected for the charged defect's periodic images or background. In, Ga and Zn count as bonded to O within 2.65, 2.35 and 2.5 Å, and to H within 2.45, 2.2 and 2.25, and H to O within 1.3.", "film's_making": "The film is modelled by 8 cubic, periodic and stoichiometric cells of 171 atoms, with no surface and no hydrogen of their own. A learned potential cooled each from a melt, at 10 K/ps from 1,900 to 700 K, at no pressure. r²SCAN relaxed the cells to zero pressure, though a cube keeps a shear stress of about 1 GPa, and aged them: it put a vacancy (neutral, and +2) or a proton at each O, or a hydride beside each metal atom, relaxed, undid that and relaxed again, and kept any form that was over 0.04 eV lower with no O–O or metal–metal bond. A wider search can still find lower ones. A sputtered or ALD film isn't made so, and its structure may differ.", "known_errors": "At three sites in r²SCAN with a whole hole, a 3×3×3 mesh in place of the four k-points changed the cross-section by 1% on average, and moved the edge and peaks by at most 0.1 eV, though a faint peak can come or go. No larger cell was tried, and no second code has repeated a spectrum.", "lab_check": "Six measured peaks of crystalline β-Ga₂O₃, In₂O₃ and Mg(OH)₂ were compared with our nearest ones. On the scale that we had fixed beforehand, from the highest peaks of ZnO and MgO, r²SCAN's with a whole hole were 1.0 eV off on average, or 30% of the peaks' spacing, which misses our bar of 15%. That matched different peaks of MgO, so after seeing the spectra we set the scale here on ZnO alone. On it the miss is 0.5 eV (15%) with a whole hole in either functional, which is no fresh test. Half a hole does as well on the oxides, but gives no separate first peak in the hydroxide. The heights weren't checked, and we found no measured spectrum of a film like these or of a defect.", "series": "O K edges: oxygen vacancies in amorphous In–Ga–Zn oxide (In:Ga:Zn = 2:1:1)", "cell": {"name": "cell 2, site 107", "atoms_with_no_defect": "In36 Ga18 Zn18 O99", "side_Å": 13.01, "film's_density_g/cm³": 6.1}, "charge": "+2", "metals_about_the_vacant_site_in_the_perfect_film": "In3Zn", "atoms_within_4_Å_of_the_defect_or_described_below,_by_their_numbers_in_this_cell,_xyz_in_Å": "the vacant site: 0.00 0.00 0.00; In 31: -0.28 -1.96 1.00; In 5: 1.78 0.85 1.02; O 118: -1.87 -0.59 1.40; In 6: -2.27 0.81 -0.22; O 92: 0.89 -0.73 2.24; O 125: 2.42 -0.23 -1.22; O 98: 0.11 1.95 1.91; O 100: 0.45 -2.50 -1.07; O 167: 1.50 2.34 -0.41; Zn 57: 1.02 -1.28 -2.36; O 148: -1.82 0.22 -2.23; O 82: -1.87 2.83 -0.36; O 106: 0.81 0.23 -3.51; In 10: 0.10 3.57 0.60; O 155: 1.41 -3.15 1.40; Ga 53: -0.79 1.13 -3.48; O 91: -1.65 -3.39 0.49; O 90: 3.50 -0.88 1.22; O 136: -3.77 -0.65 -0.66; Ga 44: 2.46 -1.89 2.41", "about_this_form": ["The film doesn't go back once this defect is undone, so its changes include a lasting rearrangement."], "O": "atom 100", "is": "the most changed O within 4 Å", "neighbours_(and_how_many_O_each_metal_has)": "Zn at 1.87 Å (4 O), In at 2.16 Å (6 O), In at 2.25 Å (5 O), In at 2.26 Å (5 O)", "from_the_defect_Å": 2.75, "in_the_perfect_film": "Zn at 1.92 Å (4 O), In at 2.12 Å (5 O), In at 2.14 Å (6 O), In at 2.56 Å (6 O)", "moved_from_there_Å": 0.27, "initial-state_shift_in_r²SCAN_eV": 0.79, "of_which_the_change_from_the_perfect_film_eV": 0.85, "absorption_in_the_perfect_film": {"cross-section_in_Mb_at_every_0.5_eV_from_528_eV": {"r²SCAN, whole hole": "0.00 0.00 0.00 0.00 0.02 0.06 0.13 0.27 0.46 0.63 0.81 0.85 0.76 0.74 0.73 0.76 0.78 0.68 0.62 0.67 0.70 0.68 0.67 0.64 0.53 0.48 0.49 0.46 0.42 0.40 0.39 0.38 0.35 0.34 0.31 0.28 0.26 0.25 0.29 0.35 0.41", "r²SCAN, half a hole": "0.00 0.00 0.00 0.01 0.04 0.11 0.20 0.30 0.44 0.64 0.83 0.84 0.79 0.80 0.82 0.88 0.85 0.75 0.73 0.80 0.85 0.89 0.88 0.76 0.67 0.65 0.62 0.58 0.54 0.52 0.50 0.45 0.42 0.39 0.35 0.30 0.28 0.29 0.34 0.40 0.44", "LAK, whole hole": "0.00 0.00 0.00 0.00 0.02 0.06 0.15 0.30 0.49 0.65 0.80 0.83 0.77 0.76 0.74 0.76 0.74 0.63 0.60 0.63 0.65 0.62 0.61 0.58 0.50 0.46 0.48 0.46 0.42 0.41 0.40 0.38 0.35 0.34 0.31 0.27 0.25 0.25 0.28 0.35 0.41"}, "peaks_in_eV_(and_Mb)": {"r²SCAN, whole hole": "533.3 (0.86), 535.8 (0.79), 537.9 (0.70)", "r²SCAN, half a hole": "533.2 (0.86), 535.6 (0.89), 538.7 (0.90)", "LAK, whole hole": "533.3 (0.83), 535.7 (0.77), 537.9 (0.65)"}, "edge_eV": {"r²SCAN, whole hole": 531.43, "r²SCAN, half a hole": 531.26, "LAK, whole hole": 531.36}, "mean_energy_eV": {"r²SCAN, whole hole": 538.29, "r²SCAN, half a hole": 538.44, "LAK, whole hole": 538.24}}, "absorption_with_the_defect": {"cross-section_in_Mb_at_every_0.5_eV_from_528_eV": {"r²SCAN, whole hole": "0.00 0.00 0.00 0.00 0.00 0.00 0.04 0.20 0.50 0.72 0.84 1.00 1.03 0.88 0.73 0.64 0.56 0.54 0.58 0.61 0.67 0.71 0.61 0.48 0.45 0.44 0.44 0.47 0.47 0.44 0.45 0.49 0.48 0.47 0.47 0.41 0.34 0.31 0.32 0.34 0.36", "r²SCAN, half a hole": "0.00 0.00 0.00 0.00 0.00 0.03 0.12 0.31 0.50 0.63 0.83 1.08 1.13 1.02 0.88 0.74 0.66 0.67 0.69 0.75 0.84 0.84 0.70 0.61 0.57 0.53 0.56 0.57 0.53 0.52 0.57 0.57 0.58 0.59 0.53 0.43 0.39 0.39 0.38 0.38 0.40", "LAK, whole hole": "0.00 0.00 0.00 0.00 0.00 0.01 0.06 0.27 0.56 0.75 0.85 0.96 0.97 0.85 0.71 0.61 0.53 0.52 0.56 0.58 0.63 0.66 0.57 0.45 0.41 0.41 0.42 0.47 0.48 0.44 0.45 0.49 0.48 0.47 0.46 0.40 0.33 0.30 0.31 0.33 0.36"}, "peaks_in_eV_(and_Mb)": {"r²SCAN, whole hole": "533.8 (1.05), 538.4 (0.71), 541.7 (0.48), 543.6 (0.49)", "r²SCAN, half a hole": "533.8 (1.14), 538.2 (0.86), 541.3 (0.57), 544.4 (0.59)", "LAK, whole hole": "533.8 (0.99), 538.4 (0.67), 541.8 (0.48), 543.6 (0.50)"}, "edge_eV": {"r²SCAN, whole hole": 531.59, "r²SCAN, half a hole": 531.36, "LAK, whole hole": 531.47}, "mean_energy_eV": {"r²SCAN, whole hole": 538.55, "r²SCAN, half a hole": 538.66, "LAK, whole hole": 538.49}}, "change_from_the_perfect_film_eV": {"edge": {"r²SCAN, whole hole": 0.16, "r²SCAN, half a hole": 0.1, "LAK, whole hole": 0.11}, "mean energy": {"r²SCAN, whole hole": 0.26, "r²SCAN, half a hole": 0.21, "LAK, whole hole": 0.25}}, "run_times": ["r²SCAN ground state, with core levels and field gradients, in VASP, 2 runs (170 to 171 atoms): 487 to 665 s each on 16 vCPUs (AMD EPYC).", "r²SCAN single point with a core hole, and its absorption at that density, in VASP, 2 runs (170 to 171 atoms): 2,601 to 3,057 s each on 16 vCPUs (AMD EPYC).", "r²SCAN single point with half a core hole, and its absorption at that density, in VASP, 2 runs (170 to 171 atoms): 1,881 to 1,929 s each on 16 vCPUs (AMD EPYC, Intel Xeon).", "LAK single point with a core hole, and its absorption at that density, in VASP, 2 runs (170 to 171 atoms): 1,596 to 2,610 s each on 16 vCPUs (Intel Xeon).", "LAK ground state, with core levels and field gradients, in VASP, 2 runs (170 to 171 atoms): 728 to 765 s each on 16 vCPUs (AMD EPYC, Intel Xeon)."]}